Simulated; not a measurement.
{"formula": "CrF5", "space_group": "P2_12_12_1", "property": "relaxed structure and formation energy", "method": {"name": "r²SCAN+U+rVV10 (U = 1 eV on Cr)", "program": "dft", "known_error": "On oxides and halides with a U in our tests, it missed measured formation enthalpies by 0.03 eV per atom and volumes by 2% on average; but in 131 F-rich crystals, r²SCAN+rVV10, mostly without a U, made every volume smaller than the measured one, by 6% on average. Its competing phases and elements may have used any of our builds. Put on one zero, their energies agreed within 0.13 meV per atom in nine of ten, but about one magnetic run in fifty ended in another state."}, "notes": ["A learned potential took the relaxation's first steps, and DFT finished it. No distortion of lower symmetry was looked for, except any that an order of spins or orbitals brings, so the crystal may be unstable against one.", "The hull is built from a list of measured and predicted phases of these elements, in the same method. Most of those were relaxed by a learned potential and then loosely by DFT, which in a few left the potential's cell as it was.", "The energies of the metals with a U, and of O₂, F₂ and Cl₂, each have a shift that is fitted to measured formation enthalpies.", "In our tests on fluorides of Cr and Co, the method favoured the metal's higher valence by about 0.2 eV per metal atom, which bears on the energy above the hull.", "A label such as F1 counts that element's sites, in the structure's order.", "The formation energy is relative to Cr's fitted energy and F₂'s fitted energy.", "In our tests on five chlorides and bromides, the gap in r²SCAN with a U was up to 1.5 eV too narrow. We have tested no fluoride, whose gap may be several eV too narrow.", "r²SCAN+U+rVV10 can choose the wrong magnetic order, or give one to a crystal that really has none."], "caution": "Some of these results are doubtful; see the notes after them.", "values": {"formation_energy_eV_per_atom": -2.278, "energy_above_hull_meV_per_atom": 9, "band_gap_eV": 1.12, "gap_is_direct": false, "least_direct_gap_eV": 1.14, "density_g_per_cm3": 3.01, "volume_Å3_per_atom": 13.52, "magnetic_order": "antiferromagnetic", "kind_of_order_is_decided_in_this_method": true, "net_moment_μB_per_formula_unit": 0.0, "dimensions_of_bonding": 1, "is_polar": false, "nearest_neighbours_Å": {"Cr–F": 1.69}, "neighbours": {"Cr": "6 F (4 at 1.69 to 1.71 and 2 at 1.94 to 1.96 Å) [CrF₆ octahedron, uneven bonds, angles 82 to 97°]", "F1": "2 Cr at 1.94 and 1.96 Å (144° apart)", "F2": "1 Cr at 1.71 Å", "F3": "1 Cr at 1.70 Å", "F4": "1 Cr at 1.70 Å", "F5": "1 Cr at 1.69 Å"}, "shortest_distances_of_other_pairs_Å": {"Cr–Cr": 3.71}, "lowest_mixture_of_other_formulas": [{"formula": "CrF6", "space_group": "R-3", "share_of_atoms": 0.583, "formation_energy_eV_per_atom": -2.011, "structure_is_from": "the Materials Project"}, {"formula": "CrF4", "space_group": "C2/c", "share_of_atoms": 0.417, "formation_energy_eV_per_atom": -2.605, "structure_is_from": "the Materials Project"}], "energy_above_that_mixture_meV_per_atom": -19}, "measured": ["Measured on CrF5 (Pbcm): formation enthalpy -1244 kJ/mol (give or take 0.021, at 298 K, from gas-phase and heterogeneous equilibria)."], "structure": {"cell": {"a": 5.052, "b": 5.097, "c": 12.605}, "sites": [["Cr", "4a", 0.2071, 0.1402, 0.4021], ["F", "4a", 0.0208, 0.347, 0.5095], ["F", "4a", 0.0725, 0.631, 0.1744], ["F", "4a", 0.1155, 0.0365, 0.8119], ["F", "4a", 0.1235, 0.8845, 0.4817], ["F", "4a", 0.1943, 0.558, 0.862]], "relaxed_in": "r²SCAN+U+rVV10 (U = 1 eV on Cr)", "before_relaxation": {"source": "a guess, made by putting other elements into another crystal's structure, and relaxing or resizing it with learned potentials", "space_group": "P2_12_12_1", "cell": {"a": 5.167, "b": 5.606, "c": 13.566}, "sites": [["Cr", "4a", 0.1994, 0.1398, 0.4114], ["F", "4a", 0.0108, 0.335, 0.5063], ["F", "4a", 0.0733, 0.6214, 0.1607], ["F", "4a", 0.1238, 0.0326, 0.8312], ["F", "4a", 0.125, 0.9116, 0.4901], ["F", "4a", 0.2014, 0.5897, 0.8677]]}}, "notes_on_the_results": {"notes": ["Through its 6 F, Cr shares corners with 2 Cr (Cr–F–Cr 144°).", "The strongest bonds, judged by their lengths, form chains, and the shortest contact between those is F–F at 2.70 Å.", "The crystal lies 9 meV per atom above another structure of this formula, one from the Materials Project in space group Pbcm. That structure has a formation energy of −2.287 eV per atom and 12.8 Å³ per atom, and is listed with 24 atoms in its primitive cell. On its own mesh of k-points, that structure's gap is 1.1 eV in r²SCAN+U+rVV10 (a full calculation may find another magnetic order, and a gap that differs by about 1 eV). The Materials Project or the COD lists a sample in that space group.", "Occupations of the d shells' natural orbitals, out of 1 for each spin, with U = 1 eV on Cr: Cr, majority 0.96, 0.41, 0.37, 0.36, 0.35 and minority 0.36, 0.34, 0.29, 0.28, 0.21.", "The electrons with a U may settle in several states, and this is the lowest that a search found in this cell.", "The band gap is indirect, from the zone-boundary point k = (0.5, 0, 0.5) to Γ. The least direct gap lies at the zone-boundary point k = (0.5, 0, 0.5). Here k is in the reciprocal axes of the conventional cell."]}, "run_times": {"relaxation_and_ground_state": ["The learned potential PET-OMat, first guess at the structure, which DFT may not use (24 atoms): 7 s on 4 vCPUs (Intel Xeon).", "r²SCAN+U+rVV10 single point, 6 runs (24 atoms): from 16 s (32 k-points, light settings) to 41 s (24 k-points, spin-polarised) on 4 vCPUs (AMD EPYC), summing to 2.9 min.", "r²SCAN+U+rVV10 single point, 21 runs (spin-polarised, light settings): from 11 s (24 atoms, 50 k-points) to 59 s (48 atoms, 48 k-points) on 16 vCPUs (AMD EPYC), summing to 7.4 min.", "r²SCAN+U+rVV10 search for the lowest filling of the orbitals, 2 runs (24 atoms, 8 k-points, spin-polarised, light settings): 30 s to 6.4 min each on 4 vCPUs (AMD EPYC).", "r²SCAN+U+rVV10 relaxation, 7 runs (24 atoms, spin-polarised): from 20 s (32 k-points, 2 steps) to 2.0 min (144 k-points, 5 steps) on 16 vCPUs (AMD EPYC), summing to 6.7 min.", "r²SCAN+U+rVV10 single point with band energies, 2 runs (24 atoms, 144 k-points, spin-polarised): 52 s (bands at 34 k-points) and 74 s (bands at 98 k-points) on 16 vCPUs (AMD EPYC).", "Together these used 5.0 vCPU-hours."]}}